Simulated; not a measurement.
{"film": "amorphous TiO₂", "guest": "W", "method": "Plane-wave PAW DFT in our DFT code, at Γ, in fixed periodic cells with one added atom of the guest. Many starts were proposed by a learned potential, and r²SCAN found every structure here, with a cutoff of 330 eV, coarse grids and a held total spin. Energies are single points at those structures, with a free spin and the program's search for lower electronic states, in r²SCAN, r²SCAN+rVV10 and PBEsol at 570 eV, and in HSE06 and DD-PBE0 at 510 eV. (The cutoffs are smooth, and the program's warnings quote their upper ends, 10% higher.) Another method may prefer another site, spin or path than r²SCAN's. DD-PBE0 is PBE0 with 1/ε∞ of exact exchange, here 0.18. A full shell with a wide gap was tested for a magnetic state only in r²SCAN. There is no spin–orbit coupling, and no thermal or zero-point term. A cell's highest filled and lowest empty Kohn–Sham levels are given where they lie at the guest, shifted for its images, which can put them outside the gap.", "cells": "The film is modelled by 6 periodic cells, with no surface, which were chosen from 8 for a low energy and a wide gap. First the learned potential PET-MAD-S 1.6 quenched them from the melt at a median rate of about 50 K/ps, with springs to keep hot anions from pairing. r²SCAN, in an earlier build of our DFT code, then aged each by keeping whichever of over 100 local disturbances lowered it, and r²SCAN+rVV10 relaxed it to zero stress. This record uses 3 of them.", "check_against_measurements": "We found no measured energy of solution or charge level to check these against. Ten ions' bonds in silica, two silicate glasses and As₂Se₃ were a mean of 3.7% from those in X-ray absorption, and mostly too long, which missed our mark of 3%. The measured ions have compensating charges nearby, which these lack, and six are in a glass of another composition.", "known_errors": "Cells scatter by a median 0.14 eV, and in 10 trials another seed's first search moved the stablest energy by a mean of 0.15 eV (each about 6% of a typical one), and at worst by 0.65 eV. In cells four times as large, 9 energies at charge +1 moved by a mean of 0.02 eV (about 1%), 16 at +2 by 0.10 eV (2%), and 10 at higher charges by 0.25 eV (5%), and at worst by 0.53 eV. About a tenth of charged sites have a potential that is centred away from the guest, and can be further off. VASP's r²SCAN, at the same structures, differed from 21 energies of solution by a mean of 0.04 eV (1.5%). A search twice as hard found a site over 0.1 eV lower for 16 of 81 charges, and ended that much higher for 3. Real films have rarer and deeper sites, and other defects, than a few small cells do, and their density may differ.", "film_alone": {"atoms_in_a_cell": {"O": 72, "Ti": 36}, "density_g_per_cm3": 3.83, "r²SCAN_permittivity_at_Γ_as_a_median_of_three_cells": {"static": 33.0, "optical": 5.44}, "gap_at_Γ_eV": {"r²SCAN": 3.01, "r²SCAN+rVV10": 3.01, "PBEsol": 2.63, "HSE06": 4.2, "DD-PBE0": 4.3}}, "definitions": "An energy of solution is that of moving one atom from its own crystal (bcc W, relaxed in each semilocal method on a dense mesh), or from the vacuum, to the lowest site found in a cell. Any electrons go to or from the middle of that method's gap. A real contact sets another Fermi level, and each eV higher adds the charge × 1 eV, so a negative energy needn't mean that the metal dissolves. A charge is the whole cell's, and needn't be the guest's oxidation state. Its images are corrected by Kumagai and Oba's scheme. Charges from 0 to +6 were tried. A learned potential relaxed over 100 starts in a cell, in its voids and its bonds, and at each charge r²SCAN relaxed the lowest few and some others. In cell 2 r²SCAN also started from low sites found there for Pt, Mo and Zr. In cell 3 r²SCAN also started from low sites found there for Mo, Sn and Pt. The guest replaces no atom, so a slow reaction with the film could end lower. A charge has values only if r²SCAN leaves no loose electron, hole or spin in the film in at least half of the cells, though the film's own bonds may take up or give a pair of electrons. A level under 0 or over the gap lies in a band. Two of the film's atoms count as bonded up to 0.33 Å over their covalent radii's sum, unless both are Si, Ge, B or P and they share two or more N, O or C neighbours. A bond is listed as broken or made only if their distance also changes by over 0.5 Å, and a metal's contacts with metals, Si or Ge aren't listed.", "stablest_charge_at_mid-gap": {"r²SCAN": "+6", "r²SCAN+rVV10": "+6", "PBEsol": "+6", "HSE06": "+6", "DD-PBE0": "+6"}, "its_mean_energy_of_solution_eV": {"from_its_crystal": {"r²SCAN": -6.24, "r²SCAN+rVV10": -6.29, "PBEsol": -5.56}, "from_the_free_atom": {"r²SCAN": -14.16, "r²SCAN+rVV10": -14.65, "PBEsol": -14.71, "HSE06": -14.36, "DD-PBE0": -14.22}}, "references'_moments_μB": {"the_free_atom": 6.0}, "methods_agree_on": {"the_sign_from_its_crystal": true, "the_sign_from_the_free_atom": true}, "by_charge": {"+6": {"mean_from_its_crystal_eV": {"r²SCAN": -6.24, "r²SCAN+rVV10": -6.29, "PBEsol": -5.56}, "mean_from_the_free_atom_eV": {"r²SCAN": -14.16, "r²SCAN+rVV10": -14.65, "PBEsol": -14.71, "HSE06": -14.36, "DD-PBE0": -14.22}, "r²SCAN_lowest_sites": {"cell 1": {"from_its_crystal_eV": -6.41, "charge_correction_in_that_eV": 0.82, "film's_bonds_changed": {"broken": {"Ti–O": 11}, "made": {"Ti–O": 12}}, "neighbours_Å": "O 1.71, O 1.83, O 1.91, O 1.92, O 2.19, O 2.22", "guest's_Bader_charge_e": 3.08, "cell's_moment_μB": 0, "atoms_within_3.6_Å_of_the_guest_xyz": "O -1.61 -0.53 -0.21; O -0.20 1.69 -0.67; O 1.11 -0.49 -1.48; O -0.12 0.44 1.86; O 2.01 -0.24 0.83; O 0.31 -2.17 0.36; Ti 2.33 -1.88 -0.23; O -0.71 -2.11 -2.31; O 2.27 2.36 -0.03; O -1.87 -1.52 2.24; Ti -1.79 0.80 2.71; Ti 1.75 0.01 2.88; O -2.85 1.59 -1.23; Ti -0.48 -2.68 2.25; Ti -1.50 2.36 -2.17; Ti 0.86 3.41 -0.48; Ti 0.91 -1.64 -3.02; Ti 3.41 0.93 -0.41"}, "cell 2": {"charge_correction_in_that_eV": 0.88, "film's_bonds_changed": {"broken": {"Ti–O": 40}, "made": {"Ti–O": 37}}, "neighbours_Å": "O 1.76, O 1.79, O 1.80, O 1.87, O 2.19, O 2.86", "guest's_Bader_charge_e": 3.12, "cell's_moment_μB": 0, "atoms_within_3.6_Å_of_the_guest_xyz": "O 0.50 -1.24 -1.14; O -0.42 1.36 -1.08; O -1.57 -0.62 0.63; O 1.45 -0.29 1.15; O -0.22 1.33 1.73; O 2.14 1.14 -1.52; Ti -1.91 0.82 2.30; O -1.77 -1.31 -2.30; Ti 0.74 1.67 -2.65; Ti 1.53 1.20 2.63; O 1.26 3.23 0.33; O -2.84 1.76 0.98; Ti -0.20 -2.55 -2.45"}, "cell 3": {"from_its_crystal_eV": -5.94, "charge_correction_in_that_eV": 1.17, "film's_bonds_changed": {"broken": {"Ti–O": 51}, "made": {"Ti–O": 49}}, "neighbours_Å": "O 1.75, O 1.80, O 1.94, O 1.98, O 2.10, O 2.16", "guest's_Bader_charge_e": 3.14, "cell's_moment_μB": 0, "atoms_within_3.6_Å_of_the_guest_xyz": "O 0.21 -1.41 -1.02; O 1.48 -0.21 0.99; O -0.94 -1.26 1.13; O -1.19 1.52 0.43; O 1.03 1.65 -0.78; O -0.99 0.65 -1.80; Ti -0.72 2.63 -1.33; O -0.73 0.40 3.07; O -2.37 -1.62 -1.53; O 2.81 -1.32 -1.04; Ti 2.57 -1.98 0.88; O -3.13 0.04 1.56; Ti -0.94 -2.90 -1.79; Ti -0.52 -3.20 1.53; Ti 0.04 0.54 -3.55; Ti -2.09 -1.02 2.74"}}}}, "charges_with_no_value": {"0": "In r²SCAN an electron lies in the film, away from the guest, in most or all of the cells.", "+1": "In r²SCAN an electron lies in the film, away from the guest, in most or all of the cells.", "+2": "In r²SCAN an electron lies in the film, away from the guest, in most or all of the cells.", "+3": "In r²SCAN an electron lies in the film, away from the guest, in most or all of the cells.", "+4": "In r²SCAN an electron lies in the film, away from the guest, in most or all of the cells.", "+5": "In r²SCAN an electron lies in the film, away from the guest, in most or all of the cells."}, "run_times": ["the guest's starting places, by geometry alone, 3 runs: 5 to 6 s each on 4 vCPUs (AMD EPYC 9755).", "relaxations with a learned potential, and not DFT, 42 runs (109 atoms): 7 to 30 s each on one shared H100.", "relaxations at each charge, in r²SCAN at the searches' cutoff, in our DFT code, 3 runs (109 atoms): 133 to 166 s each on one H100.", "relaxations at each charge, in r²SCAN at the searches' cutoff, in our DFT code, 7 runs (109 atoms): 166 to 766 s each on 4 vCPUs (AMD EPYC, AMD EPYC 9755).", "single points in r²SCAN, then r²SCAN+rVV10, then PBEsol, with the search for lower states, in our DFT code, 9 runs (108 to 109 atoms): 77 to 651 s each on 8 vCPUs (AMD EPYC, AMD EPYC 9755).", "single points in HSE06, then DD-PBE0, with the search for lower states, in our DFT code, 3 runs (108 atoms): 14 to 15 s each on one H200.", "relaxations of the film with the guest taken out, in r²SCAN at the searches' cutoff, in our DFT code, 6 runs (108 atoms): 167 to 531 s each on 4 vCPUs (AMD EPYC, AMD EPYC 9755, Intel Xeon).", "single points in r²SCAN, with the search for lower states, in our DFT code, 6 runs (108 atoms): 104 to 227 s each on 8 vCPUs (AMD EPYC 9755).", "single points in HSE06, then DD-PBE0, with the search for lower states, in our DFT code, 6 runs (109 atoms): 16 to 60 s each on one H100.", "the free atom in r²SCAN, in our DFT code (1 atoms): 44 s on 8 vCPUs (AMD EPYC).", "the free atom in r²SCAN+rVV10, in our DFT code (1 atoms): 45 s on 8 vCPUs (AMD EPYC).", "the free atom in PBEsol, in our DFT code (1 atoms): 18 s on 8 vCPUs (AMD EPYC).", "the free atom in HSE06, in our DFT code (1 atoms): 46 s on 8 vCPUs (AMD EPYC).", "the free atom in DD-PBE0, in our DFT code (1 atoms): 106 s on 8 vCPUs (AMD EPYC 9755).", "the guest's own crystal, relaxed in r²SCAN, in our DFT code (1 atoms): 10 s on 8 vCPUs (AMD EPYC).", "the guest's own crystal, relaxed in r²SCAN+rVV10, in our DFT code (1 atoms): 9 s on 8 vCPUs (AMD EPYC).", "the guest's own crystal, relaxed in PBEsol, in our DFT code (1 atoms): 8 s on 8 vCPUs (AMD EPYC)."]}